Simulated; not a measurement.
{"formula": "LuTe", "space_group": "Fm-3m", "property": "plasma frequency and Fermi velocity", "method": {"name": "r²SCAN+rVV10", "program": "The DFT code and BoltzTraP2 26.3.1", "known_error": "In our tests on 28 metals, its plasma frequencies missed the measured ones by 13% in the median and were mostly too high, most of all in the magnets Fe and FeSn, at 1.7 and 2.6 times the measured."}, "notes": ["BoltzTraP2 interpolated the bands from 145 irreducible k-points. The sums over the Fermi surface are at 300 K, without spin–orbit coupling. The plasma frequency is Drude's, unscreened. All electrons are taken to have one mean free path λ, which isn't calculated. Correlations that make electrons heavier are left out.", "The remaining notes are on the crystal's structure and ground state.", "A real form can lie above another if it is made at high pressure or temperature. DFT can also misrank two forms, as r²SCAN puts rutile above anatase, and hcp Co above bcc."], "caution": "The crystal's structure or ground state is in some doubt; see the notes after the results.", "structure": {"cell": {"a": 5.99}, "sites": [["Lu", "4a", 0, 0, 0], ["Te", "4b", 0.5, 0.5, 0.5]], "relaxed_in": "r²SCAN+rVV10", "starting_structure": "a measured one from the Crystallography Open Database"}, "values": {"plasma_frequency_eV": 6.22, "rms_fermi_velocity_1e5_m_per_s": 8.61, "resistivity_times_mean_free_path_1e-16_ohm_m2": 11.4}, "ground_state": {"method": "r²SCAN+rVV10", "program": "dft", "energy_above_hull_meV_per_atom": 68, "magnetic_order": "none"}, "notes_on_the_results": {"notes": ["On their own k-mesh, these sums have 0.54 states per eV and atom at the Fermi level.", "The remaining notes are on the crystal's structure and ground state.", "Another structure of this formula, one from the Materials Project in space group P-6m2, lies 62 meV per atom below the crystal."]}, "run_times": {"this_property": ["r²SCAN+rVV10 single point with band energies, 3 runs (2 atoms, 9×9×9 k-mesh): from 7 s (bands at 56 k-points) to 8 s (bands at 320 k-points) on 4 vCPUs (AMD EPYC), summing to 23 s.", "BoltzTraP2, band interpolation and Boltzmann transport, 2 runs (2 atoms, 5 bands): 16 s (56 irreducible k-points) and 17 s (145 irreducible k-points) on 4 vCPUs (Intel Xeon).", "Together these used 3.7 vCPU-minutes."]}}